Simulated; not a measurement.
{"formula": "K7O2I3", "space_group": "Cmmm", "property": "electric field gradients and quadrupole couplings", "method": {"name": "r²SCAN+rVV10", "program": "dft", "known_error": "In our tests on 74 crystals, 83 quadrupole couplings of various elements lay typically 10% from the measured ones, and within 25% four times in five, though small ones can be far off."}, "notes": ["The gradients are for atoms at rest. Vzz is the tensor's principal value of largest size. A coupling is the size of eQVzz/h, for the isotope's tabulated quadrupole moment Q (Stone, IAEA, INDC(NDS)-0833, 2021). A site's number counts its element's sites in the structure's order.", "Spin–orbit coupling is left out, which can move the gradients at and beside I. In our tests it moved some heavy elements' by next to nothing, and Bi's in Bi₂Se₃ by over half.", "The remaining notes are on the crystal's structure and ground state.", "The gap in r²SCAN+rVV10 is typically 20 to 30% too narrow, by our tests."], "caution": "The crystal's structure or ground state is in some doubt; see the notes after the results.", "values": {"sites": {"K1": {"Vzz_1e21_V_per_m2": -8.31, "asymmetry": 0.03, "isotope": "39K", "quadrupole_coupling_size_MHz": 12.1, "highest_NQR_line_MHz": 6.06}, "K2": {"Vzz_1e21_V_per_m2": -3.1, "asymmetry": 0.15, "isotope": "39K", "quadrupole_coupling_size_MHz": 4.53, "highest_NQR_line_MHz": 2.27}, "K3": {"Vzz_1e21_V_per_m2": -7.91, "asymmetry": 0.04, "isotope": "39K", "quadrupole_coupling_size_MHz": 11.5, "highest_NQR_line_MHz": 5.77}, "K4": {"Vzz_1e21_V_per_m2": -9.11, "asymmetry": 0.05, "isotope": "39K", "quadrupole_coupling_size_MHz": 13.3, "highest_NQR_line_MHz": 6.65}, "O": {"Vzz_1e21_V_per_m2": -0.85, "asymmetry": 0.1, "isotope": "17O", "quadrupole_coupling_size_MHz": 0.523, "highest_NQR_line_MHz": 0.157}, "I1": {"Vzz_1e21_V_per_m2": -1.86, "asymmetry": 0.42, "Vzz_axis": "along b", "isotope": "127I", "quadrupole_coupling_size_MHz": 30.9, "highest_NQR_line_MHz": 8.98}, "I2": {"Vzz_1e21_V_per_m2": 6.29, "asymmetry": 0.49, "Vzz_axis": "along c", "isotope": "127I", "quadrupole_coupling_size_MHz": 105, "highest_NQR_line_MHz": 30.1}}}, "structure": {"cell": {"a": 5.296, "b": 27.196, "c": 5.172}, "sites": [["K", "2a", 0, 0, 0], ["K", "4i", 0, 0.1901, 0], ["K", "4i", 0, 0.4042, 0], ["K", "4j", 0, 0.0962, 0.5], ["O", "4i", 0, 0.0974, 0], ["I", "2c", 0.5, 0, 0.5], ["I", "4j", 0, 0.3121, 0.5]], "relaxed_in": "r²SCAN+rVV10", "starting_structure": "a calculated one from the Alexandria database"}, "ground_state": {"method": "r²SCAN+rVV10", "program": "dft", "energy_above_hull_meV_per_atom": 14, "magnetic_order": "none"}, "notes_on_the_results": {"notes": ["By Löwdin's projections, I1's p orbital along the axis of Vzz holds 1.90 electrons, and the two across it 1.89 each on average; I2's p orbital along the axis of Vzz holds 1.89 electrons, and the two across it 1.91 each on average. These counts move charge from anions to cations, so they compare only between sites with like neighbours, and to about 0.03 electron. In our tests an imbalance of under 0.2 electron followed the gradient poorly.", "The remaining notes are on the crystal's structure and ground state.", "The crystal's strongest bonds, judged by their lengths, formed layers before its relaxation, and now form a three-dimensional network."]}, "run_times": {"this_property": ["r²SCAN+rVV10 single point with electric field gradients (12 atoms, 100 k-points): 32 s on 4 vCPUs (Intel Xeon).", "r²SCAN+rVV10 single point (12 atoms, 100 k-points): 31 s on 4 vCPUs (Intel Xeon).", "Together these used 4.2 vCPU-minutes."]}}